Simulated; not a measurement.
{"formula": "VIrSn", "space_group": "F-43m", "property": "Raman spectrum", "method": {"name": "harmonic modes at Γ, from force constants, Born charges and Raman tensors by perturbation theory in r²SCAN, with Placzek's formula for a powder's areas at 532 nm and 300 K, off resonance", "program": "The DFT code, with our own scripts for the modes, their symmetries and their areas", "known_error": "In our tests on 40 insulators, half of 110 measured Raman lines were met within 1.4%, and nine in ten within 7%; the line of largest area was the one that is measured strongest in 8 of 10 crystals (whose spectra we took from memory), and no efficiency was set against a measured one."}, "notes": ["Strongest means of largest area. Widths aren't calculated, and a narrow line may stand taller.", "Stability away from Γ wasn't calculated.", "The values leave out spin–orbit coupling.", "The remaining notes are on the crystal's structure and ground state.", "In an intermetallic compound, boride, carbide or silicide of a transition metal, the gap in r²SCAN can be too wide as well as too narrow."], "caution": "Some of these results are doubtful; see the notes after them.", "structure": {"cell": {"a": 6.05}, "sites": [["V", "4a", 0, 0, 0], ["Ir", "4c", 0.25, 0.25, 0.25], ["Sn", "4b", 0.5, 0.5, 0.5]], "relaxed_in": "r²SCAN", "starting_structure": "a calculated one from the Alexandria database"}, "values": {"lines_allowed_by_symmetry": 2, "strongest_line_cm-1": 195, "strongest_line_percent_of_area": 76, "strongest_line_efficiency_1e-9_per_cm_per_sr": 15000, "total_efficiency_1e-9_per_cm_per_sr": 20000, "lines": [{"frequency_cm-1": 195, "symmetry": "T2", "area_percent_of_strongest": 100, "kinetic_energy_and_motion": "V 84%"}, {"frequency_cm-1": 204, "symmetry": "T2", "area_percent_of_strongest": 32, "kinetic_energy_and_motion": "Sn 66%, Ir 33%"}], "optical_modes_by_where_symmetry_allows_them": {"Raman and infrared": "2T2"}, "mean_electronic_permittivity": 27.54}, "ground_state": {"method": "r²SCAN", "program": "dft", "energy_above_hull_meV_per_atom": 40, "magnetic_order": "none"}, "notes_on_the_results": {"notes": ["With a least direct gap of only 1.25 eV in r²SCAN, the Raman strengths are rough, and in our test a gap of 1.2 eV gave ZnO the wrong strongest line. They grow fast as a gap narrows, so any error in the gap shows in them, and a laser of 2.33 eV that is near the real gap, or above it, gives other strengths, by resonance.", "Polar modes are given at their transverse frequencies, with only the Raman area that is scattered within about 15 cm⁻¹ of those. Their longitudinal and oblique waves scatter at other frequencies, up to 249 cm⁻¹, and are left out of the lines, the total and the shares."]}, "run_times": {"this_property": ["r²SCAN DFPT Γ-point phonons, permittivity and Born charges with their ground state (3 atoms, 432 k-points, further k-points of its own for the field's response): 33 s on 4 vCPUs (Intel Xeon).", "r²SCAN DFPT Raman tensors and χ⁽²⁾ with their ground state (3 atoms, 6×6×6 k-mesh, 11×11×11 k-mesh for the density and further k-points of its own for the field's response): 34 s on 16 vCPUs (Intel Xeon).", "Together these used 11 vCPU-minutes."]}}